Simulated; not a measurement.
{"material": "amorphous SiO₂/largely crystalline HfO₂ with an oxide layer of 50% Ge and 50% Nb", "family": "dipole layers between amorphous silica and largely crystalline hafnia", "design": {"dopant": "Nb", "codopant": "Ge", "share": 50}, "added_cations_1e14_per_cm2": {"Ge": 3.63, "Nb": 3.63}, "method": "Learned potentials made this structure. NEP89 quenched the two films, and PET-MAD relaxed them, and then, with every mass set to 25 u, melted the middle of the stack at 5000 K, held it at 3200 K for 4.5 ps, cooled it to 1400 K in 9 ps and then to 100 K, and relaxed it. r²SCAN at 500 eV (PAW, Γ point, dipole correction) then relaxed it for up to 12 steps, towards 0.12 eV/Å. Atoms tagged 0 stayed where the potentials put them, and those tagged 2 moved as one body. The undoped stacks' and crystalline oxides' values were calculated beforehand in the DFT code, with the same PAW files. A threshold shift is the vacuum step of a blank, which is the same stack with a layer of HfO₂, less this stack's.", "check_against_measurements": "This method missed its check: for six elements, differences between mean shifts were 0.32 V off, where 0.25 was allowed and predicting no change gives 0.44. That supports a large change's direction, and not its size. The other quantities are unchecked. No measured shift was compared for Ge. No measured shift was compared for Nb.", "limits": "There is no silicon channel, gate metal or fixed charge, and the layer was put at the interface by hand. The potentials have no explicit long-range electrostatics. PET-MAD's energies favour large dipoles more than r²SCAN's do, so it probably exaggerates differences between layers. The slab's free faces can set its gap. The melt's height is fixed by an assumed volume for each oxide, which the added thickness mostly repeats.", "note": "This is one small glass. Its step scatters from glass to glass by 0.6 to 1.2 V, depending on the layer, so only the mean of many is a prediction. A state's shares are as the DFT code divides it among the atoms, and another division would give other shares.", "zero_of_the_shifts": "The blank only adds HfO₂ to HfO₂, which should shift nothing, yet its vacuum step lies 0.26 ± 0.05 V from that of the stack with no layer, for an unknown cause. So the zero of these shifts is unsure by about that much, and those from the blank were mostly more negative than the measured ones. This layer's mean shift is negative from the blank and positive from the stack with no layer, so the calculation doesn't show which way it moves a threshold.", "threshold_shift_of_all_cells_V": {"mean": -0.135, "standard_error": 0.064, "cells": 125, "mean_from_the_stack_with_no_layer": 0.124}, "r2SCAN": {"vacuum_step_hafnia_less_silica_eV": -2.131, "slab_gap_eV": 3.626, "highest_filled_state_shares": {"Si": 0.0, "O": 0.95, "Hf": 0.05, "Ge": 0.0, "Nb": 0.0}, "lowest_empty_state_shares": {"Si": 0.01, "O": 0.37, "Hf": 0.04, "Ge": 0.07, "Nb": 0.52}, "threshold_shift_V": 0.437, "largest_force_left_eV_per_angstrom": 0.205, "dopants": {"Ge": {"effective_coordination_number": 4.4, "oxygen_bond_angstrom": 1.788, "share_of_its_oxygens_on_Si": 0.24, "share_of_its_oxygens_on_Hf": 0.53}, "Nb": {"effective_coordination_number": 4.25, "oxygen_bond_angstrom": 1.887, "share_of_its_oxygens_on_Si": 0.28, "share_of_its_oxygens_on_Hf": 0.5}}, "Si_O_Si_bridges": 41, "oxygens_on_one_Si": 14, "O_O_bonds": 0}, "structure_from_the_learned_potentials": {"cell_angstrom": [10.5, 10.5, 29.0], "elements": "Si O O O O O Si O O O O O Si Si O Si O O O Si O O O Si O Si Si Si O O Si Si O Si Si Si O O O Si Si O Si O O Si O O O O O Si O Si O O O O Si O Si O Si O O O O O O O O O O O O O O O Hf Hf O O O O O Hf Hf Hf Hf O O O O O O O Hf O Hf Hf O Hf O Hf Hf O O O O O Hf O O O O O O Hf O O O Hf O O Hf Hf O Hf O O Hf O Hf Hf O Hf O O O O O O Hf Hf O Ge Nb O O O O O O O O O O Ge O Ge O O Ge O Nb Nb Nb O O O", "tags": "11011111001111111000010010000111011000100000100000101010101000101110011111122212122121211121221121222221222111211212211212111112221221221112221111111111111111111111111111", "positions_angstrom": [[10.236, 2.498, 11.444], [0.28, 2.862, 15.553], [5.498, 1.942, 7.583], [5.852, 6.288, 10.298], [8.652, 2.449, 11.682], [3.608, 7.652, 9.775], [2.402, 6.736, 9.242], [3.342, 1.902, 17.415], [8.62, 5.064, 6.483], [3.021, 6.167, 7.789], [3.94, 2.99, 11.944], [7.738, 4.866, 11.423], [5.142, 7.74, 10.207], [7.315, 3.339, 11.731], [3.654, 9.75, 13.199], [9.724, 6.003, 14.115], [7.985, 7.488, 11.24], [2.45, 4.68, 5.58], [6.457, 4.384, 7.812], [3.416, 8.642, 6.044], [3.221, 0.674, 7.223], [8.199, 5.918, 9.052], [1.993, 8.897, 6.84], [6.089, 3.212, 6.761], [6.272, 7.009, 18.019], [8.752, 9.887, 7.105], [2.376, 6.126, 6.274], [6.188, 8.374, 7.595], [5.011, 3.895, 5.757], [3.957, 1.652, 9.713], [1.13, 5.246, 11.801], [4.854, 2.031, 11.023], [9.232, 0.253, 5.806], [7.476, 6.137, 10.488], [9.673, 3.273, 16.685], [0.744, 7.982, 7.367], [3.233, 3.182, 7.576], [9.786, 8.64, 7.278], [1.076, 7.606, 8.897], [7.53, 5.58, 7.599], [8.826, 3.444, 6.384], [0.48, 1.343, 7.423], [0.002, 1.269, 5.864], [3.533, 9.895, 5.014], [1.894, 5.839, 10.49], [3.462, 3.5, 5.976], [7.404, 2.807, 5.913], [4.726, 8.61, 6.977], [8.807, 0.345, 8.424], [3.287, 2.171, 5.07], [0.011, 6.064, 12.662], [3.953, 1.818, 8.125], [0.433, 2.016, 12.87], [2.821, 0.724, 5.617], [2.282, 4.978, 12.913], [9.991, 2.781, 5.457], [6.222, 2.807, 10.639], [9.069, 2.975, 7.926], [5.149, 9.771, 12.55], [6.768, 6.92, 7.177], [9.789, 1.638, 8.484], [0.836, 6.633, 6.436], [1.072, 2.058, 14.37], [7.237, 9.408, 6.931], [5.254, 0.655, 11.751], [10.421, 1.754, 9.992], [0.378, 3.952, 11.209], [3.229, 7.18, 5.363], [1.272, 0.677, 5.103], [1.327, 0.502, 14.82], [0.239, 6.181, 15.386], [6.041, 8.615, 9.176], [1.053, 5.516, 20.006], [9.051, 5.335, 20.036], [8.994, 1.809, 20.336], [10.126, 5.393, 23.937], [2.069, 5.399, 23.976], [7.637, 3.651, 22.168], [7.198, 3.671, 15.018], [0.921, 0.143, 23.557], [1.034, 1.886, 20.316], [10.164, 3.642, 21.98], [2.07, 8.892, 23.976], [9.888, 2.605, 18.179], [4.871, 5.405, 23.918], [10.379, 0.065, 19.925], [3.502, 8.897, 22.442], [0.059, 3.684, 19.897], [2.506, 8.879, 18.651], [3.735, 8.974, 20.363], [4.872, 1.904, 23.92], [1.159, 7.133, 18.015], [10.163, 7.145, 21.98], [4.912, 7.149, 21.96], [8.995, 10.445, 18.302], [6.295, 8.944, 19.846], [8.754, 5.4, 22.464], [1.594, 0.275, 18.568], [8.754, 1.9, 22.464], [0.922, 7.145, 23.559], [7.64, 7.152, 22.169], [6.162, 0.153, 23.552], [4.871, 8.902, 23.916], [7.874, 1.811, 18.63], [0.923, 3.644, 23.559], [2.383, 0.145, 22.158], [4.911, 3.648, 21.963], [9.305, 4.781, 17.151], [4.785, 7.18, 15.656], [3.822, 5.362, 20.312], [6.164, 3.652, 23.551], [7.101, 3.645, 18.559], [7.25, 9.055, 16.512], [7.311, 5.402, 23.981], [6.326, 1.849, 20.094], [2.386, 3.648, 22.161], [10.127, 8.901, 23.936], [5.421, 8.497, 16.974], [6.582, 5.066, 16.316], [2.073, 1.894, 23.976], [4.507, 4.475, 18.04], [6.164, 7.152, 23.548], [6.42, 5.525, 20.05], [8.891, 7.399, 18.264], [5.264, 7.206, 19.905], [7.729, 5.567, 18.254], [6.241, 0.795, 17.858], [3.503, 1.897, 22.444], [7.314, 1.904, 23.986], [7.636, 0.154, 22.17], [2.603, 5.462, 18.611], [7.311, 8.904, 23.982], [3.502, 5.4, 22.444], [5.251, 0.087, 19.875], [2.383, 7.148, 22.157], [8.754, 8.903, 22.463], [9.141, 8.898, 20.435], [4.578, 4.569, 14.45], [2.758, 5.498, 16.539], [4.91, 0.15, 21.963], [10.131, 1.894, 23.933], [10.162, 0.141, 21.977], [10.244, 7.186, 19.839], [5.402, 3.793, 19.82], [1.036, 8.796, 20.015], [8.755, 8.942, 17.358], [4.81, 1.126, 16.648], [6.664, 3.205, 13.183], [2.378, 8.713, 16.543], [5.618, 2.371, 15.618], [9.296, 9.716, 12.603], [4.436, 10.066, 15.611], [6.479, 9.539, 13.452], [4.281, 9.914, 18.114], [1.801, 3.562, 18.664], [8.843, 4.657, 14.334], [3.825, 7.264, 18.421], [3.421, 3.778, 13.384], [3.754, 1.868, 20.1], [0.897, 7.602, 16.175], [8.283, 2.478, 16.271], [8.674, 7.267, 14.082], [2.338, 1.87, 18.993], [5.202, 8.466, 11.618], [8.069, 8.556, 12.836], [2.559, 9.603, 14.724], [4.569, 5.392, 16.168], [10.151, 8.863, 16.322], [2.605, 2.608, 14.371], [1.527, 8.176, 14.37]]}, "structure_after_r2SCAN": {"cell_angstrom": [10.5, 10.5, 29.0], "elements": "Si O O O O O Si O O O O O Si Si O Si O O O Si O O O Si O Si Si Si O O Si Si O Si Si Si O O O Si Si O Si O O Si O O O O O Si O Si O O O O Si O Si O Si O O O O O O O O O O O O O O O Hf Hf O O O O O Hf Hf Hf Hf O O O O O O O Hf O Hf Hf O Hf O Hf Hf O O O O O Hf O O O O O O Hf O O O Hf O O Hf Hf O Hf O O Hf O Hf Hf O Hf O O O O O O Hf Hf O Ge Nb O O O O O O O O O O Ge O Ge O O Ge O Nb Nb Nb O O O", "tags": "11011111001111111000010010000111011000100000100000101010101000101110011111122212122121211121221121222221222111211212211212111112221221221112221111111111111111111111111111", "positions_angstrom": [[10.341, 2.334, 11.425], [0.278, 2.515, 15.433], [5.498, 1.942, 7.583], [5.913, 6.187, 10.226], [8.748, 2.371, 11.616], [3.633, 7.559, 9.862], [2.406, 6.709, 9.245], [3.215, 1.652, 17.202], [8.62, 5.064, 6.483], [3.021, 6.167, 7.789], [4.026, 2.916, 11.92], [7.76, 4.727, 11.333], [5.194, 7.632, 10.194], [7.366, 3.185, 11.587], [3.708, 9.488, 13.065], [9.662, 5.69, 13.999], [8.07, 7.36, 11.221], [2.45, 4.68, 5.58], [6.457, 4.384, 7.812], [3.416, 8.642, 6.044], [3.221, 0.674, 7.223], [8.266, 5.882, 9.018], [1.993, 8.897, 6.84], [6.089, 3.212, 6.761], [6.029, 6.506, 17.673], [8.752, 9.887, 7.105], [2.376, 6.126, 6.274], [6.188, 8.374, 7.595], [5.011, 3.895, 5.757], [3.949, 1.596, 9.703], [1.238, 5.111, 11.781], [4.895, 1.928, 10.986], [9.232, 0.253, 5.806], [7.532, 6.042, 10.45], [9.656, 2.891, 16.539], [0.744, 7.982, 7.367], [3.233, 3.182, 7.576], [9.786, 8.64, 7.278], [1.108, 7.618, 8.898], [7.53, 5.58, 7.599], [8.826, 3.444, 6.384], [0.48, 1.343, 7.423], [0.002, 1.269, 5.864], [3.533, 9.895, 5.014], [1.862, 5.754, 10.429], [3.462, 3.5, 5.976], [7.404, 2.807, 5.913], [4.726, 8.61, 6.977], [8.807, 0.345, 8.424], [3.287, 2.171, 5.07], [0.011, 5.812, 12.594], [3.953, 1.818, 8.125], [0.474, 1.696, 12.8], [2.821, 0.724, 5.617], [2.463, 4.983, 12.849], [9.991, 2.781, 5.457], [6.281, 2.627, 10.505], [9.069, 2.975, 7.926], [5.233, 9.644, 12.5], [6.768, 6.92, 7.177], [9.789, 1.638, 8.484], [0.836, 6.633, 6.436], [1.17, 1.813, 14.262], [7.237, 9.408, 6.931], [5.249, 0.52, 11.685], [10.484, 1.658, 9.953], [0.628, 3.719, 11.269], [3.229, 7.18, 5.363], [1.272, 0.677, 5.103], [1.538, 0.275, 14.704], [0.184, 5.838, 15.268], [6.034, 8.573, 9.177], [0.974, 5.178, 19.777], [8.966, 5.003, 19.891], [8.874, 1.428, 20.106], [10.052, 5.038, 23.706], [1.995, 5.044, 23.745], [7.563, 3.296, 21.937], [7.138, 3.348, 14.84], [0.847, -0.211, 23.326], [0.943, 1.58, 20.111], [10.089, 3.288, 21.748], [1.996, 8.538, 23.745], [9.842, 2.124, 17.988], [4.796, 5.05, 23.687], [10.287, -0.249, 19.698], [3.427, 8.543, 22.21], [-0.061, 3.371, 19.644], [2.406, 8.563, 18.44], [3.686, 8.612, 20.151], [4.798, 1.55, 23.688], [1.091, 6.782, 17.795], [10.089, 6.79, 21.749], [4.838, 6.795, 21.728], [8.927, 10.07, 18.074], [6.083, 8.556, 19.13], [8.68, 5.046, 22.233], [1.469, -0.052, 18.36], [8.679, 1.546, 22.232], [0.847, 6.791, 23.327], [7.565, 6.798, 21.937], [6.088, -0.202, 23.32], [4.796, 8.547, 23.684], [7.793, 1.418, 18.362], [0.848, 3.29, 23.327], [2.309, -0.21, 21.927], [4.836, 3.293, 21.732], [9.377, 4.376, 17.145], [4.782, 7.144, 15.553], [3.744, 5.034, 20.093], [6.089, 3.297, 23.32], [7.076, 3.282, 18.401], [7.304, 8.672, 16.214], [7.236, 5.048, 23.75], [6.221, 1.46, 19.814], [2.311, 3.293, 21.93], [10.052, 8.546, 23.704], [5.52, 8.402, 16.955], [6.688, 4.745, 16.165], [1.998, 1.539, 23.745], [4.485, 4.157, 17.887], [6.089, 6.798, 23.317], [6.36, 5.202, 19.822], [8.786, 7.035, 18.04], [5.113, 6.8, 19.66], [7.661, 5.206, 18.023], [6.166, 0.351, 17.562], [3.428, 1.543, 22.213], [7.239, 1.549, 23.755], [7.561, -0.201, 21.938], [2.513, 5.106, 18.359], [7.236, 8.549, 23.751], [3.427, 5.045, 22.212], [5.103, -0.234, 19.639], [2.308, 6.793, 21.926], [8.679, 8.549, 22.231], [9.026, 8.548, 20.202], [4.764, 4.443, 14.426], [2.846, 5.236, 16.307], [4.836, -0.204, 21.732], [10.056, 1.54, 23.701], [10.087, -0.214, 21.746], [10.165, 6.838, 19.615], [5.359, 3.45, 19.608], [0.933, 8.461, 19.795], [8.764, 8.577, 17.12], [4.692, 0.88, 16.443], [6.644, 2.978, 12.992], [2.342, 8.391, 16.363], [5.571, 2.059, 15.408], [9.358, 9.42, 12.764], [4.415, 9.789, 15.475], [6.536, 9.507, 13.449], [4.06, 9.742, 17.939], [1.687, 3.236, 18.427], [8.83, 4.316, 14.218], [3.69, 6.923, 18.247], [3.541, 3.733, 13.37], [3.65, 1.493, 19.875], [0.908, 7.266, 15.956], [8.235, 2.162, 16.112], [8.582, 6.929, 14.011], [2.221, 1.542, 18.761], [5.413, 8.302, 11.628], [8.043, 8.35, 12.865], [2.601, 9.251, 14.554], [4.704, 5.389, 16.161], [10.174, 8.538, 16.133], [2.618, 2.549, 14.263], [1.519, 7.852, 14.186]]}, "run_times": ["melt and quench of 2 cells with the learned potential PET-MAD, 64 runs (170 atoms): 2,487 to 5,472 s each on 4 vCPUs (AMD EPYC, Intel Xeon).", "r²SCAN relaxation, 128 runs (170 atoms): 121 to 1,749 s each on 16 vCPUs (AMD EPYC, Intel Xeon).", "HSE06 single point, 4 runs (170 atoms): 461 to 986 s each on 16 vCPUs (AMD EPYC, Intel Xeon)."]}